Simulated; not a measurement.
{"formula": "ZnP4O11", "space_group": "P2_1/c", "property": "relaxed structure and formation energy", "method": {"name": "r²SCAN", "program": "dft", "known_error": "On oxides and halides in our tests, it missed measured formation enthalpies by 0.07 eV per atom and volumes by 1% on average. Its competing phases and elements may have used any of our builds. Put on one zero, their energies agreed within 0.13 meV per atom in nine of ten, but about one magnetic run in fifty ended in another state."}, "notes": ["A learned potential took the relaxation's first steps, and DFT finished it. No distortion of lower symmetry was looked for, except any that an order of spins or orbitals brings, so the crystal may be unstable against one.", "The hull is built from a list of measured and predicted phases of these elements, in the same method. Most of those were relaxed by a learned potential and then loosely by DFT, which in a few left the potential's cell as it was.", "A label such as P1 counts that element's sites, in the structure's order.", "The formation energy is relative to hcp Zn, black P (measured enthalpies usually start from red P or else from white P, which lies higher) and O₂ molecules.", "The gap in r²SCAN is typically 20 to 30% too narrow, by our tests."], "values": {"formation_energy_eV_per_atom": -2.181, "energy_above_hull_meV_per_atom": 0, "cohesive_energy_eV_per_atom": 5.07, "band_gap_eV": 5.78, "gap_is_direct": false, "least_direct_gap_eV": 5.84, "density_g_per_cm3": 2.92, "volume_Å3_per_atom": 12.96, "magnetic_order": "none", "dimensions_of_bonding": 3, "is_polar": false, "nearest_neighbours_Å": {"P–O": 1.46, "Zn–O": 2.03}, "neighbours": {"Zn": "6 O at 2.03 to 2.13 Å [ZnO₆ octahedron, angles 86 to 95°]", "P1, P2, P3 and P4": "4 O at 1.46 to 1.63 Å", "O1, O2, O3, O4, O7 and O8": "1 P at 1.46 to 1.47 Å and 1 Zn at 2.03 to 2.13 Å (P–O–Zn 132 to 173°)", "O5, O6, O9, O10 and O11": "2 P at 1.56 to 1.63 Å (129 to 149° apart)"}, "lowest_mixture_of_other_formulas": [{"formula": "ZnP2O6", "space_group": "C2/c", "share_of_atoms": 0.562, "formation_energy_eV_per_atom": -2.219, "structure_is_from": "the Materials Project"}, {"formula": "P2O5", "space_group": "Pnma", "share_of_atoms": 0.438, "formation_energy_eV_per_atom": -2.118, "structure_is_from": "the Materials Project"}], "energy_above_that_mixture_meV_per_atom": -6}, "measured": ["Measured at an unlisted temperature: a = 5.302 Å, b = 22.244 Å, c = 7.407 Å and β = 110.11° (Zeitschrift für Kristallographie 203, 282, 1993; COD 8104382). The relaxed volume is 1.1% larger. In the measured cell, the relaxed fractional coordinates put every atom within 0.05 Å of its measured place.", "Measured: volume 12.82 Å³/atom (diffraction)."], "structure": {"cell": {"a": 5.328, "b": 22.305, "c": 7.438, "beta": 110.21}, "sites": [["Zn", "4e", 0.006, 0.114, 0.3694], ["P", "4e", 0.3058, 0.072, 0.8105], ["P", "4e", 0.321, 0.6784, 0.5544], ["P", "4e", 0.3884, 0.6953, 0.9685], ["P", "4e", 0.3996, 0.0356, 0.2062], ["O", "4e", 0.0703, 0.0756, 0.6371], ["O", "4e", 0.0845, 0.6551, 0.4036], ["O", "4e", 0.1763, 0.6839, 0.0494], ["O", "4e", 0.214, 0.0448, 0.3108], ["O", "4e", 0.229, 0.0455, 0.9789], ["O", "4e", 0.2506, 0.6939, 0.736], ["O", "4e", 0.3416, 0.5663, 0.2509], ["O", "4e", 0.3601, 0.1615, 0.4777], ["O", "4e", 0.4272, 0.1359, 0.881], ["O", "4e", 0.4462, 0.5367, 0.7027], ["O", "4e", 0.4621, 0.7339, 0.5013]], "relaxed_in": "r²SCAN", "before_relaxation": {"source": "a measured one from the Crystallography Open Database", "space_group": "P2_1/c", "cell": {"a": 5.302, "b": 22.244, "c": 7.407, "beta": 110.11}, "sites": [["Zn", "4e", 0.005, 0.1138, 0.3702], ["P", "4e", 0.3051, 0.072, 0.8126], ["P", "4e", 0.3219, 0.6784, 0.5544], ["P", "4e", 0.394, 0.6957, 0.9685], ["P", "4e", 0.402, 0.035, 0.2078], ["O", "4e", 0.0695, 0.0755, 0.6391], ["O", "4e", 0.087, 0.6549, 0.4062], ["O", "4e", 0.1837, 0.6831, 0.05], ["O", "4e", 0.2181, 0.0447, 0.3137], ["O", "4e", 0.2306, 0.0453, 0.9818], ["O", "4e", 0.2555, 0.6938, 0.7372], ["O", "4e", 0.3393, 0.5649, 0.2508], ["O", "4e", 0.3543, 0.1629, 0.4789], ["O", "4e", 0.4271, 0.1358, 0.8835], ["O", "4e", 0.447, 0.5371, 0.7025], ["O", "4e", 0.4613, 0.7335, 0.4998]]}}, "notes_on_the_results": {"notes": ["Through its 6 O, Zn shares corners with 6 P. Through their 4 O, P1 and P2 each share corners with 1 Zn and 3 P (P–O–P 129 to 149°). Through their 4 O, P3 and P4 each share corners with 2 Zn and 2 P (P–O–P 129 to 140°).", "Another structure of this formula, one from the Materials Project in space group P-1, lies 3 meV per atom above the crystal, which counts as a tie, and its volume is about 4% smaller.", "The relaxed crystal is itself among the listed phases, one from the Materials Project, and the Materials Project or the COD lists a sample in its space group.", "No moments survive from a start with parallel spins.", "The band gap is indirect, from the zone-boundary point k = (0, 0, 0.5) to Γ. The least direct gap lies at Γ. Here k is in the reciprocal axes of the conventional cell."]}, "run_times": {"relaxation_and_ground_state": ["The learned potential PET-MAD, first guess at the structure, which DFT may not use (64 atoms): 21 s on 4 vCPUs (Intel Xeon).", "r²SCAN single point, 2 runs (64 atoms): 21 s (15 k-points, spin-polarised) and 33 s (48 k-points) on 16 vCPUs (AMD EPYC).", "r²SCAN relaxation (64 atoms, 15 k-points, 7 steps): 26 s on 16 vCPUs (AMD EPYC).", "r²SCAN single point with band energies, 2 runs (64 atoms, 15 k-points): 17 s (bands at 20 k-points) and 37 s (bands at 45 k-points) on 16 vCPUs (AMD EPYC).", "Together these used 37 vCPU-minutes."]}}